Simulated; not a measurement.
{"material": "C2/c Nb₂O₅(001) on Im-3m Ta(110)", "what": "A dielectric film's permittivity, and the inverse capacitance of its ideal interface, calculated in r²SCAN+rVV10", "check_against_measurements": "The interface capacitance from this method failed its check against measurements, so it is only an ideal, abrupt interface's and shouldn't be taken for a real device's. On six measured capacitors it did worse than guessing, being about 60 m²/F too low for two of amorphous Al₂O₃, for which sapphire stood in, and from 7 too low to 9 too high for the others. The permittivities were far better than guessing, but also missed the bars that were set beforehand: the static one through a few crystals with soft modes, and the electronic one narrowly.", "cell": {"method": "Both lattices are from r²SCAN+rVV10 in VASP, and the electrode is strained to fit the film. This is the pair's smallest fit, whose faces needn't be those that would grow. The learned potential PET-MAD, with D3's dispersion, relaxed 32 placings and chose the endings and how the two lie. r²SCAN+rVV10 in our DFT code then relaxed the stack to 0.01 eV/Å, within any symmetry that it nearly had, and with the electrode's last 3 Å held where that potential left it. The DFT runs have no spin. It wasn't searched for unstable modes, and nothing tests whether the two would react.", "film": {"bulk_lattice_lengths_A": [12.77, 4.868, 5.545], "atoms": 126, "thickness_between_outer_atoms_A": 24.4, "plane_at_the_interface_before_relaxing": "2 O"}, "electrode": {"bulk_lattice_lengths_A": [3.294, 3.294, 3.294], "atoms": 40, "thickness_between_outer_atoms_A": 9.4, "plane_at_the_interface_before_relaxing": "8 Ta", "strain_in_the_plane": "+3.7% and −2.4%"}, "shortest_distance_across": "2.06 Å, from the electrode's Ta to the film's O"}, "with_frozen_ions": {"method": "r²SCAN+rVV10, with electrons and then holes drawn in by a charged sheet over the film. The ions are frozen.", "program": "our DFT code", "no_value": "The gate changed the filling of the film's own levels by more than our limit, which is 2% of the added carriers, with both electrons and holes. That says nothing of a real stack's leakage, since this functional's gaps are too narrow and the levels may belong to the film's cut faces."}, "bulk_crystal": {"method": "The dielectric response of the film's bulk crystal in r²SCAN+rVV10, along the film's normal, at 0 K and in a fixed cell", "program": "our DFT code", "known_error": "Against measurements, the electronic value was 5% too high on average (41 crystals). The static one was a median of 5% off (43), but up to 60% too high where a mode is soft, and over three times too high in rutile.", "pressure_at_this_lattice_GPa": 0.1, "static_permittivity": 24.8, "electronic_permittivity": 5.45}, "structure": {"about": "As relaxed above. The first 126 atoms are the film's.", "cell_in_the_plane_A": [[2.434, 6.385], [-7.302, 6.385]], "symbols": "O O Nb O Nb O O O O Nb O Nb O O O O Nb O Nb O O O O Nb O Nb O O O O Nb O Nb O O O O Nb O Nb O O O O Nb O Nb O O O O Nb O Nb O O O O Nb O Nb O O O O Nb O Nb O O O O Nb O Nb O O O O Nb O Nb O O O O Nb O Nb O O O O Nb O Nb O O O O Nb O Nb O O O O Nb O Nb O O O O Nb O Nb O O O O Nb O Nb O O Ta Ta Ta Ta Ta Ta Ta Ta Ta Ta Ta Ta Ta Ta Ta Ta Ta Ta Ta Ta Ta Ta Ta Ta Ta Ta Ta Ta Ta Ta Ta Ta Ta Ta Ta Ta Ta Ta Ta Ta", "positions_A": "-0.22 1.91 40.66; -5.06 9.36 39.70; -3.59 8.02 39.28; 0.83 6.10 39.51; 1.19 4.31 38.92; -0.39 3.47 38.36; 0.30 0.97 37.99; -5.20 10.93 37.41; -4.56 8.34 37.01; -6.06 7.29 36.43; -0.50 5.51 36.44; -1.20 3.70 36.33; 0.34 2.70 35.72; -2.73 6.59 35.24; -4.59 10.09 34.81; -5.24 7.57 34.37; -3.72 6.55 33.74; 0.47 4.76 33.73; -6.15 9.36 33.68; -0.38 1.95 33.05; -2.18 5.83 32.56; -5.18 9.34 32.17; -4.54 6.83 31.69; -1.20 5.81 31.05; -0.51 4.02 31.04; -3.63 8.62 31.02; 0.33 1.22 30.38; -5.17 11.48 29.88; -4.61 8.61 29.51; -0.38 6.10 29.01; 1.15 5.08 28.37; 0.46 3.29 28.36; -6.15 7.89 28.35; -2.81 6.87 27.70; -4.61 10.75 27.20; -5.17 7.88 26.84; 0.32 5.37 26.33; -1.20 4.35 25.68; -0.51 2.57 25.68; -3.63 7.17 25.68; -2.11 6.14 25.03; -5.16 10.02 24.52; -4.61 7.16 24.16; -0.37 4.65 23.66; 1.16 3.61 23.01; 0.46 1.84 23.01; -6.12 6.44 22.97; -5.22 11.79 22.33; -4.64 9.28 21.82; -5.13 6.45 21.49; 0.31 3.93 21.00; -3.64 9.21 20.32; -2.85 7.46 20.30; 1.26 5.71 20.35; -4.59 11.07 19.57; -4.98 8.50 19.04; 0.25 5.81 18.85; -0.25 3.23 18.46; -6.20 8.58 17.64; -6.95 6.79 17.41; -0.91 4.89 17.51; -4.90 9.99 16.78; 0.71 5.45 16.34; -2.65 8.30 40.66; -2.62 2.97 39.70; -1.16 1.64 39.28; -4.03 6.10 39.51; -3.67 4.31 38.92; -2.82 9.86 38.36; -2.13 7.36 37.99; -2.76 4.55 37.41; 0.31 8.34 37.01; -1.19 7.29 36.43; -5.37 5.51 36.44; -3.63 10.08 36.33; -2.10 9.09 35.72; 2.14 6.59 35.24; -2.15 3.71 34.81; -0.38 7.57 34.37; 1.15 6.55 33.74; -4.40 4.76 33.73; -1.28 9.36 33.68; -2.82 8.34 33.05; -4.62 12.22 32.56; -2.75 2.96 32.17; 0.33 6.83 31.69; -6.07 5.81 31.05; -2.95 10.41 31.04; -1.20 2.24 31.02; -2.11 7.60 30.38; -2.73 5.09 29.88; -2.18 2.22 29.51; -5.24 6.10 29.01; -3.72 5.08 28.37; -1.97 9.68 28.36; -1.28 7.89 28.35; -0.38 0.49 27.70; -2.19 4.36 27.19; -0.30 7.88 26.84; -4.54 5.38 26.33; -3.64 10.74 25.69; -2.94 8.96 25.68; 1.24 7.16 25.67; -6.98 6.14 25.03; -2.73 3.64 24.50; 0.25 7.16 24.16; -5.24 4.65 23.65; -3.74 3.61 23.00; -1.99 8.22 23.01; -1.27 6.44 23.00; -2.79 5.40 22.33; -2.23 2.90 21.81; -0.28 6.46 21.50; -2.12 10.31 20.97; -1.19 2.87 20.34; -0.44 1.11 20.34; -3.54 5.66 20.32; -2.09 4.67 19.54; -0.08 8.48 18.98; -4.58 5.79 18.83; -2.70 9.63 18.42; -1.25 8.70 17.61; -1.67 6.90 16.86; -3.58 11.36 17.71; -2.57 3.87 16.88; -4.83 5.82 16.24; -1.83 2.73 6.00; -0.01 7.52 8.17; -1.82 2.71 10.50; 0.02 7.53 12.81; -1.76 2.76 15.17; -0.31 0.33 6.00; 1.51 5.12 8.17; -0.33 0.34 10.52; 1.51 5.15 12.81; -0.37 0.36 15.35; -3.66 10.71 6.00; -4.27 9.11 8.17; -3.68 10.72 10.50; -4.30 9.13 12.80; -3.62 10.58 15.11; -2.14 8.31 6.00; -2.75 6.72 8.17; -2.14 8.32 10.47; -2.77 6.69 12.75; -2.18 8.25 14.92; -0.62 5.92 6.00; -1.23 4.32 8.17; -0.62 5.92 10.50; -1.22 4.29 12.79; -0.71 6.01 14.96; 0.90 3.52 6.00; 0.29 1.93 8.17; 0.90 3.53 10.52; 0.28 1.93 12.85; 0.91 3.66 15.17; -4.88 7.52 6.00; -5.49 5.92 8.17; -4.89 7.52 10.49; -5.49 5.92 12.76; -4.86 7.44 14.97; -3.35 5.12 6.00; -3.97 3.53 8.17; -3.35 5.11 10.48; -3.97 3.52 12.76; -3.34 4.97 15.10"}, "run_times": ["structure search with the learned potential PET-MAD and D3 (166 atoms): 331 s on 16 vCPUs (Intel Xeon).", "r²SCAN+rVV10 relaxation of the stack in our DFT code (166 atoms): 516 s on 32 vCPUs (AMD EPYC).", "r²SCAN+rVV10 gating of the stack with frozen ions in our DFT code, 2 runs (166 atoms): 724 to 746 s each on 32 vCPUs (AMD EPYC).", "r²SCAN+rVV10 dielectric response of the bulk crystal in our DFT code (14 atoms): 146 s on 16 vCPUs (AMD EPYC)."]}